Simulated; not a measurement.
{"formula": "Fe5Cu", "space_group": "Cmmm", "property": "relaxed structure and formation energy", "method": {"name": "r²SCAN", "program": "dft", "known_error": "On magnetic metals in our tests, it missed measured formation enthalpies by 0.08 eV per atom and volumes by 2% on average. Its competing phases and elements may have used any of our builds. Put on one zero, their energies agreed within 0.13 meV per atom in nine of ten, but about one magnetic run in fifty ended in another state."}, "notes": ["A learned potential took the relaxation's first steps, and DFT finished it. No distortion of lower symmetry was looked for, except any that an order of spins or orbitals brings, so the crystal may be unstable against one.", "The hull is built from a list of measured and predicted phases of these elements, in the same method. Most of those were relaxed by a learned potential and then loosely by DFT, which in a few left the potential's cell as it was.", "In our tests the cohesive energies of 22 transition metals missed by 0.4 eV per atom on average, and a compound carries its elements' errors in proportion.", "The states at the Fermi level are averaged over about 0.1 eV.", "A label such as Fe1 counts that element's sites, in the structure's order.", "The formation energy is relative to ferromagnetic bcc Fe and fcc Cu.", "Our list of phases has no other structure of this formula, so none was compared.", "r²SCAN puts the magnetic metals Cr, Fe and Co too low in energy beside many of their compounds, so one that has been made can seem unstable, most of all where that element is among its competing phases. In our tests, the formation energies of CoSb, Co₂P, Zr₂Co, HfCo₂, FeGe, FeSi and Cr₃Si lay about 0.1 to 0.2 eV per atom above measured ones, but those of Pt's alloys with Cr or Fe (CrPt₃, FePt, FePt₃ and Fe₃Pt) lay about as far below.", "r²SCAN can give a metal moments that are too large, or that the real one lacks, and can choose the wrong order."], "structure": {"cell": {"a": 4.02, "b": 11.987, "c": 2.929}, "sites": [["Fe", "2a", 0, 0, 0], ["Fe", "4i", 0, 0.3311, 0], ["Fe", "4j", 0, 0.1649, 0.5], ["Cu", "2c", 0.5, 0, 0.5]], "relaxed_in": "r²SCAN", "before_relaxation": {"source": "a calculated one from the Alexandria database", "space_group": "Cmmm", "cell": {"a": 4.023, "b": 12.02, "c": 2.903}, "sites": [["Fe", "2a", 0, 0, 0], ["Fe", "4i", 0, 0.3303, 0], ["Fe", "4j", 0, 0.1645, 0.5], ["Cu", "2c", 0.5, 0, 0.5]]}}, "values": {"formation_energy_eV_per_atom": 0.077, "energy_above_hull_meV_per_atom": 77, "cohesive_energy_eV_per_atom": 4.46, "band_gap_eV": 0.0, "states_at_fermi_level_per_eV_per_atom": 0.83, "unenhanced_sommerfeld_coefficient_mJ_per_K2_per_mol_of_atoms": 1.95, "density_g_per_cm3": 8.07, "volume_Å3_per_atom": 11.76, "magnetic_order": "ferromagnetic", "kind_of_order_is_decided_in_this_method": true, "net_moment_μB_per_formula_unit": 13.44, "dimensions_of_bonding": 3, "is_polar": false, "nearest_neighbours_Å": {"Fe–Fe": 2.46, "Fe–Cu": 2.49}, "neighbours": {"Fe1": "10 Fe (4 at 2.46, 4 at 2.85 and 2 at 2.93 Å) and 4 Cu at 2.49 Å", "Fe2": "12 Fe (6 at 2.47 to 2.49 and 6 at 2.80 to 2.93 Å) and 2 Cu at 2.50 Å", "Fe3": "12 Fe (8 at 2.46 to 2.49 and 4 at 2.86 to 2.93 Å) and 2 Cu at 2.82 Å", "Cu": "12 Fe (4 at 2.49, 4 at 2.50 and 4 at 2.82 Å) and 2 Cu at 2.93 Å"}, "lowest_mixture_of_other_formulas": [{"formula": "Fe", "share_of_atoms": 0.833}, {"formula": "Cu", "share_of_atoms": 0.167}], "energy_above_that_mixture_meV_per_atom": 77}, "run_times": {"relaxation_and_ground_state": ["The learned potential PET-OMat, first guess at the structure, which DFT may not use (6 atoms): 13 s on 4 vCPUs (AMD EPYC).", "r²SCAN single point, 12 runs (6 atoms): from 13 s (660 k-points, light settings) to 68 s (1,188 k-points, spin-polarised) on 4 vCPUs (Intel Xeon), summing to 6.6 min.", "r²SCAN single point, 24 runs (spin-polarised): from 6 s (12 atoms, 320 k-points, light settings) to 69 s (12 atoms, 660 k-points) on 16 vCPUs, summing to 9.6 min.", "r²SCAN relaxation, 6 runs (spin-polarised): from 16 s (6 atoms, 560 k-points, 6 steps) to 2.5 min (12 atoms, 300 k-points, 9 steps) on 16 vCPUs, summing to 4.5 min.", "r²SCAN single point with band energies (6 atoms, 1,188 k-points, bands at 472 k-points, spin-polarised): 19 s on 16 vCPUs (Intel Xeon).", "Together these used 4.3 vCPU-hours."]}}